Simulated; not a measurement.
{"formula": "Pb2SnGeS5", "space_group": "Cmc2_1", "property": "relaxed structure and formation energy", "method": {"name": "r²SCAN+rVV10", "program": "dft"}, "notes": ["The values with spin–orbit coupling rest on a further run, with no atom moved. All the others leave it out. In our tests on four compounds of Pb, formation energies lay 0.12 eV per atom below measured enthalpies on average without the coupling, and 0.03 below with it.", "The hull is built from a list of measured and predicted phases of these elements, in the same method. Most of those were relaxed by a learned potential and then loosely by DFT, which in a few left the potential's cell as it was.", "Without spin–orbit coupling, which lowers free atoms of Tl, Pb, Bi and Po, the cohesive energy is too high.", "A label such as Pb1 counts that element's sites, in the structure's order.", "Our list of phases has no other structure of this formula, so none was compared."], "caution": "Some of these results are doubtful; see the notes after them.", "values": {"formation_energy_eV_per_atom": -0.523, "energy_above_hull_meV_per_atom": 49, "cohesive_energy_eV_per_atom": 3.76, "band_gap_eV": 0.0, "states_at_fermi_level_per_eV_per_atom": null, "unenhanced_sommerfeld_coefficient_mJ_per_K2_per_mol_of_atoms": null, "density_g_per_cm3": 5.8, "volume_Å3_per_atom": 24.38, "magnetic_order": "none", "formation_energy_with_spin_orbit_eV_per_atom": -0.466, "band_gap_with_spin_orbit_eV": 0.0, "states_at_fermi_level_with_spin_orbit_per_eV_per_atom": null, "dimensions_of_bonding": 3, "is_polar": true, "nearest_neighbours_Å": {"Ge–S": 2.18, "Sn–S": 2.57, "Pb–S": 2.79}, "neighbours": {"Pb1": "7 S at 2.95 to 3.14 Å [1 more S at 3.75 Å]", "Pb2": "8 S at 2.79 to 3.46 Å", "Sn": "5 S (1 at 2.57, 2 at 2.70 and 2 at 3.13 Å) [1 more S at 3.45 Å]", "Ge": "4 S (1 at 2.18, 1 at 2.20 and 2 at 2.36 Å) [GeS₄ tetrahedron]", "S1": "2 Ge at 2.36 Å (111° apart) and 2 Pb at 3.14 and 3.38 Å", "S2": "2 Sn at 2.70 Å and 3 Pb (1 at 2.79 and 2 at 3.08 Å)", "S3": "1 Sn at 2.57 Å and 4 Pb (2 at 2.93 and 2 at 2.95 Å)", "S4": "1 Ge at 2.20 Å, 2 Pb at 3.05 Å and 2 Sn at 3.13 Å", "S5": "1 Ge at 2.18 Å and 2 Pb at 2.99 Å"}, "shortest_distances_of_other_pairs_Å": {"Pb–Ge": 3.71, "Pb–Sn": 3.84, "Sn–Ge": 3.87, "Pb–Pb": 3.88, "Sn–Sn": 3.88, "Ge–Ge": 3.88}, "lowest_mixture_of_other_formulas": [{"formula": "Pb2GeS4", "space_group": "P2_1/c", "share_of_atoms": 0.778, "formation_energy_eV_per_atom": -0.586, "structure_is_from": "the Materials Project"}, {"formula": "SnS", "space_group": "Pnma", "share_of_atoms": 0.222, "formation_energy_eV_per_atom": -0.522, "structure_is_from": "the Materials Project"}], "energy_above_that_mixture_meV_per_atom": 49}, "structure": {"cell": {"a": 3.879, "b": 18.011, "c": 12.559}, "sites": [["Pb", "4a", 0, 0.1322, 0], ["Pb", "4a", 0, 0.128, 0.3374], ["Sn", "4a", 0, 0.1942, 0.7076], ["Ge", "4a", 0, 0.4588, 0.0561], ["S", "4a", 0, 0.0069, 0.6507], ["S", "4a", 0, 0.2825, 0.3534], ["S", "4a", 0, 0.3348, 0.6704], ["S", "4a", 0, 0.3397, 0.0186], ["S", "4a", 0, 0.4769, 0.4094]], "relaxed_in": "r²SCAN+rVV10", "before_relaxation": {"source": "a calculated one from the Alexandria database", "space_group": "Cmc2_1", "cell": {"a": 3.935, "b": 18.314, "c": 12.752}, "sites": [["Pb", "4a", 0, 0.1285, 0], ["Pb", "4a", 0, 0.1334, 0.3369], ["Sn", "4a", 0, 0.1954, 0.7029], ["Ge", "4a", 0, 0.4569, 0.057], ["S", "4a", 0, 0.0107, 0.6516], ["S", "4a", 0, 0.2865, 0.3505], ["S", "4a", 0, 0.3362, 0.6704], ["S", "4a", 0, 0.3387, 0.018], ["S", "4a", 0, 0.4777, 0.413]]}}, "notes_on_the_results": {"notes": ["DFT reaches this structure both by itself and after a learned potential has taken the relaxation's first steps. No distortion of lower symmetry was looked for, except any that an order of spins or orbitals brings, so the crystal may be unstable against one.", "Through its 7 S, Pb1 shares faces with 3 Pb, edges with 1 Pb, 1 Sn and 2 Ge, and corners with 6 Pb and 4 Sn. Through its 8 S, Pb2 shares faces with 3 Pb, edges with 1 Pb, 3 Sn and 2 Ge, and corners with 6 Pb, 2 Sn and 2 Ge. Through its 5 S, Sn shares edges with 4 Pb and 2 Sn, and corners with 6 Pb and 2 Ge. Through its 4 S, Ge shares edges with 4 Pb, and corners with 2 Pb, 2 Sn and 2 Ge (Ge–S–Ge 111°).", "The formation energy is relative to fcc Pb, grey Sn, diamond Ge and orthorhombic S₈.", "No moments survive from a start with parallel spins.", "It has no gap, as the valence and conduction bands overlap, by at least 0.11 eV.", "With spin–orbit coupling it has no gap, as the valence and conduction bands overlap by at least 0.10 eV. Without it there is none, as they overlap by at least 0.11 eV. The two overlaps come from different k-points, so a change in them needn't all be the coupling's.", "Its bands, in r²SCAN+rVV10, touch or overlap only slightly, and that functional can close a real gap.", "No value is given for the states at the Fermi level or the Sommerfeld coefficient, since the states vary too steeply with energy there for an average to describe them."], "on_the_method": {"known_error": "On compounds with a large volume per atom in our tests, it missed measured formation enthalpies by 0.06 eV per atom and volumes by 1.7% on average. Its competing phases and elements may have used any of our builds. Put on one zero, their energies agreed within 0.13 meV per atom in nine of ten, but about one magnetic run in fifty ended in another state."}}, "run_times": {"relaxation_and_ground_state": ["The learned potential PET-MAD, first guess at the structure, which DFT may not use (18 atoms): 8 s on 4 vCPUs (Intel Xeon).", "r²SCAN+rVV10 single point, 2 runs (18 atoms, 20 k-points, spin-polarised): 33 to 36 s each on 4 vCPUs (Intel Xeon).", "r²SCAN+rVV10 single point, 2 runs (18 atoms, 80 k-points, light settings): 17 s (spin-polarised) and 20 s on 16 vCPUs (Intel Xeon).", "r²SCAN+rVV10 relaxation, 4 runs (18 atoms): from 18 s (40 k-points, 8 steps) to 55 s (81 k-points, 10 steps) on 16 vCPUs (Intel Xeon), summing to 2.3 min.", "r²SCAN+rVV10 single point with band energies, 3 runs (18 atoms, 120 k-points): from 18 s (bands at 10 k-points) to 41 s (bands at 118 k-points) on 16 vCPUs (Intel Xeon), summing to 81 s.", "r²SCAN+rVV10 single point with density of states (18 atoms, 81 k-points, 648-point k-mesh for the density of states): 34 s on 16 vCPUs (Intel Xeon).", "r²SCAN+rVV10+SOC single point with density of states (18 atoms, 81 k-points, 648-point k-mesh for the density of states): 2.4 min on 16 vCPUs (Intel Xeon).", "r²SCAN+rVV10+SOC single point with band energies (18 atoms, 81 k-points, bands at 13 k-points): 32 s on 16 vCPUs (Intel Xeon).", "Together these used 2.2 vCPU-hours."]}}